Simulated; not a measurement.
{"formula": "TlMnAs3S6", "space_group": "P31c", "property": "lattice thermal conductivity", "of": {"temperature_K": 300}, "method": {"name": "the phonons' Boltzmann equation with three-phonon, four-phonon and isotope scattering but none by spins, and wave-like tunnelling between branches, on forces from r²SCAN", "program": "The DFT code, phono3py 4.13 and FourPhonon 1.3, with our own scripts for the force constants", "known_error": "In our test of r²SCAN near 300 K on 44 crystals that are bonded in three dimensions, it lay typically 13% above single crystals' measured values and 50% above polycrystals', and one in ten was off by a factor of 2. None of those was a metal or a magnet, or held hydrogen."}, "notes": ["The conductivity is a mean over directions, for the perfect lattice as it is at 0 K, whether or not that survives to this temperature.", "The force constants were fitted to the forces in 32 randomly displaced supercells, with Born charges found by perturbation theory with PBEsol+U, on the crystal as relaxed in that, with a U of 3.9 eV on Mn.", "The strongest bonds set the cubic forces' share, which says little of a loosely held atom.", "The carriers' medians are weighted by the heat that each mode carries, and that of the free path needn't be the product of the other two. These medians follow whichever modes still carry the heat, so more scattering can raise them.", "The carriers' speed along a direction is only its part that way, and the figures that name no direction are of the mean.", "Branches are counted from the lowest at each wavevector.", "The phonons' mesh has 225 wavevectors, and a listed mode's share of the heat is that of all its equivalent wavevectors together. The modes nearest Γ also stand for the longer waves that the mesh misses, so their shares, and those of the lowest frequencies, depend on the mesh. The four-phonon rates are sampled at random, so the lifetime and share of a mode that is scattered mostly that way can be far off.", "Tunnelling between branches is in the conductivity, and is left out of the shares of the heat and of the medians.", "An element's sites are numbered in the order in which the structure lists them.", "The heat capacity and the diffusivity too are the vibrations' alone.", "Wavevectors q are in the reciprocal axes of the conventional cell.", "The vibrations are calculated without spin–orbit coupling, which can shift them with such heavy atoms.", "The remaining notes are on the crystal's structure and ground state.", "r²SCAN can choose the wrong magnetic order, or give one to a crystal that really has none."], "caution": "The crystal's structure or ground state is in some doubt; see the notes after the results.", "structure": {"cell": {"a": 9.848, "c": 6.467}, "sites": [["Tl", "2b", "1/3", "2/3", 0], ["Mn", "2a", 0, 0, 0.2302], ["As", "6c", 0.0784, 0.3686, 0.4336], ["S", "6c", 0.0344, 0.4966, 0.7033], ["S", "6c", 0.1163, 0.2402, 0.9823]], "relaxed_in": "r²SCAN", "starting_structure": "a measured one from the Crystallography Open Database"}, "values": {"conductivity_W_per_m_K": 0.84, "conductivity_by_axis_W_per_m_K": {"a": 0.27, "b": 0.27, "c": 2.0}, "isotopically_pure_conductivity_W_per_m_K": 0.85, "conductivity_in_100_nm_grains_W_per_m_K": 0.77, "conductivity_by_axis_within_one_100_nm_grain_W_per_m_K": {"a": 0.23, "b": 0.23, "c": 1.8}, "frequency_below_which_heat_is_carried_in_100_nm_grains_cm-1": {"50%": 56, "90%": 290}, "percent_of_heat_by_the_lowest_three_branches_in_100_nm_grains": 27, "lattice_thermal_diffusivity_mm2_per_s": 0.54, "isochoric_heat_capacity_MJ_per_m3_K": 1.55, "heat_carriers": {"median_free_path_nm": 5.5, "median_speed_km_per_s": 1.5, "median_lifetime_ps": 3.0, "percent_of_heat_capacity_that_carries_half_the_heat": 3.4}, "heat_carriers_along_the_best_direction": {"median_speed_km_per_s": 1.5, "median_lifetime_ps": 2.9, "percent_of_heat_capacity_that_carries_half_the_heat": 3.6}, "heat_carriers_along_the_worst_direction": {"median_speed_km_per_s": 0.9, "median_lifetime_ps": 14, "percent_of_heat_capacity_that_carries_half_the_heat": 0.13}, "frequency_below_which_heat_is_carried_cm-1": {"50%": 55, "90%": 283}, "percent_of_heat_by_frequency_cm-1": {"0 to 50": 49, "50 to 100": 28, "100 to 150": 9, "150 to 200": 3, "200 to 250": 1, "250 to 300": 3, "300 to 350": 6, "over 350": 1}, "percent_of_heat_by_branch": {"1": 10, "2": 10, "3": 11, "4": 3, "5": 3, "6": 2, "7 to 66": 60}, "modes_that_carry_the_most_heat": [{"branch": 3, "at": "q = (0, 0, 1/9)", "equivalent_wavevectors": 2, "frequency_cm-1": 24, "speed_km_per_s": 3.3, "lifetime_ps": 27, "percent_of_heat": 3.9}, {"branch": 3, "at": "q = (1/5, 0, 0)", "equivalent_wavevectors": 6, "frequency_cm-1": 17, "speed_km_per_s": 1.8, "lifetime_ps": 20, "percent_of_heat": 3.7}, {"branch": 2, "at": "q = (1/5, 0, 0)", "equivalent_wavevectors": 6, "frequency_cm-1": 13, "speed_km_per_s": 1.5, "lifetime_ps": 21, "percent_of_heat": 2.7}, {"branch": 1, "at": "q = (1/5, 0, 1/9)", "equivalent_wavevectors": 12, "frequency_cm-1": 12, "speed_km_per_s": 1.3, "lifetime_ps": 16, "percent_of_heat": 2.6}, {"branch": 9, "at": "q = (2/5, 0, 2/9)", "equivalent_wavevectors": 12, "frequency_cm-1": 57, "speed_km_per_s": 2.5, "lifetime_ps": 4.9, "percent_of_heat": 2.0}, {"branch": 9, "at": "q = (1/5, 0, 2/9)", "equivalent_wavevectors": 12, "frequency_cm-1": 55, "speed_km_per_s": 2.6, "lifetime_ps": 4.1, "percent_of_heat": 1.9}, {"branch": 2, "at": "q = (1/5, 0, 1/9)", "equivalent_wavevectors": 12, "frequency_cm-1": 17, "speed_km_per_s": 1.4, "lifetime_ps": 11, "percent_of_heat": 1.9}, {"branch": 3, "at": "q = (1/5, 0, 1/9)", "equivalent_wavevectors": 12, "frequency_cm-1": 27, "speed_km_per_s": 1.8, "lifetime_ps": 6.2, "percent_of_heat": 1.8}], "heat_capacity_weighted_anharmonic_linewidth_percent_of_frequency": 3.8, "cubic_forces_at_classical_thermal_displacements_percent_of_harmonic": 19, "four_phonon_percent_of_heat_carrying_phonons_scattering": 20, "tunnelling_percent_of_conductivity": 15}, "ground_state": {"method": "r²SCAN", "program": "dft", "energy_above_hull_meV_per_atom": 4, "magnetic_order": "antiferromagnetic"}, "notes_on_the_results": {"notes": ["The forces are those of the antiferromagnetic state that was calculated, at 0 K. Its spins then have less symmetry than the crystal, so the fit averages the force constants over their domains, and misses the harmonic forces by 1.0%. Heat that the spins carry is left out, and so is their scattering of phonons. That scattering would lower the lattice's part, above all where the spins are disordered. In our test at 300 K, MnF₂, MnO and MnTe, and NiO and Fe₂O₃ with a U, came out at 0.7 to 1.4 times their measured conductivities, but Cr₂O₃ at 3.4 times.", "The conductivity would be 26% higher without four-phonon scattering, and 2% lower in the relaxation-time approximation.", "Our own correction for the longest sound waves, which phono3py's mesh samples poorly, gives 7% of the conductivity.", "The grains' walls are taken to scatter every phonon. The conductivity in grains includes 0.13 W/(m K) of tunnelling, which was calculated again with the walls' scattering added to the modes' widths. The values by axis within one grain include tunnelling.", "Tunnelling isn't calculated again for the mean values without four-phonon scattering and with one isotope of each element, but is held at 0.13 W/(m K).", "By the fitted force constants, the lowest optical mode at Γ is 27 cm⁻¹, moving the atoms mostly perpendicular to c, with 50% of its kinetic energy on Tl, 22% on S (12% on S1 and 10% on S2) and 21% on As; and the lowest mode of the waves that double the cell, at M, is 14 cm⁻¹, moving the atoms mostly perpendicular to c, with 66% of its kinetic energy on Tl, 17% on As and 16% on S (14% on S1). Under 40 cm⁻¹ the fit can be off by tens of cm⁻¹, and can hide a weak instability. A mode can be low because its atoms are heavy, so these shares needn't show which atom is held most loosely.", "A separate calculation of its harmonic spectrum, by frozen waves, found no imaginary mode at its own wavevectors.", "The remaining notes are on the crystal's structure and ground state.", "Without a U, the gap in r²SCAN of a compound with moments on an open d shell can be several times too narrow."]}, "run_times": {"this_property": ["Drawing of randomly displaced supercells: 3 s on 4 vCPUs (Intel Xeon).", "r²SCAN single point, 36 runs (spin-polarised): from 42 s (132 atoms, 2 k-points) to 10 min (220 atoms, 2×2×2 k-mesh) on 16 vCPUs, summing to 69 min.", "PBEsol+U single point (44 atoms, 12 k-points, spin-polarised): 19 s on 16 vCPUs (AMD EPYC).", "PBEsol+U relaxation, 2 runs (44 atoms, spin-polarised): 47 s (12 k-points, 9 steps) and 50 s (40 k-points, 2 steps) on 16 vCPUs (AMD EPYC).", "PBEsol+U single point with band energies, 4 runs (44 atoms, 40 k-points, spin-polarised): from 75 s (bands at 10 k-points) to 2.8 min (bands at 50 k-points) on 16 vCPUs (AMD EPYC), summing to 8.8 min.", "PBEsol+U DFPT permittivity and Born charges with their ground state (44 atoms, 24 k-points, further k-points of its own for the field's response, spin-polarised): 9.9 min on 16 vCPUs (AMD EPYC).", "phono3py and FourPhonon, phonon Boltzmann transport with three-phonon scattering and randomly sampled four-phonon processes, after a fit of force constants to given forces (22 atoms, 225 three-phonon q-points): 3.0 min on 16 vCPUs (AMD EPYC).", "Together these used 25 vCPU-hours."]}}